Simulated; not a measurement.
{"material": "amorphous SiO₂/largely crystalline HfO₂ with an oxide layer of 50% Mg and 50% U", "family": "dipole layers between amorphous silica and largely crystalline hafnia", "design": {"dopant": "U", "codopant": "Mg", "share": 50}, "added_cations_1e14_per_cm2": {"Mg": 3.63, "U": 3.63}, "method": "Learned potentials made this structure. NEP89 quenched the two films, and PET-MAD relaxed them, and then, with every mass set to 25 u, melted the middle of the stack at 5000 K, held it at 3200 K for 4.5 ps, cooled it to 1400 K in 9 ps and then to 100 K, and relaxed it. r²SCAN at 500 eV (PAW, Γ point, dipole correction) then relaxed it for up to 12 steps, towards 0.12 eV/Å. Atoms tagged 0 stayed where the potentials put them, and those tagged 2 moved as one body. The undoped stacks' and crystalline oxides' values were calculated beforehand in the DFT code, with the same PAW files. A threshold shift is the vacuum step of a blank, which is the same stack with a layer of HfO₂, less this stack's.", "check_against_measurements": "This method missed its check: for six elements, differences between mean shifts were 0.32 V off, where 0.25 was allowed and predicting no change gives 0.44. That supports a large change's direction, and not its size. The other quantities are unchecked. No measured shift was compared for U.", "limits": "There is no silicon channel, gate metal or fixed charge, and the layer was put at the interface by hand. The potentials have no explicit long-range electrostatics. PET-MAD's energies favour large dipoles more than r²SCAN's do, so it probably exaggerates differences between layers. The slab's free faces can set its gap. The melt's height is fixed by an assumed volume for each oxide, which the added thickness mostly repeats.", "note": "This is one small glass. Its step scatters from glass to glass by 0.6 to 1.2 V, depending on the layer, so only the mean of many is a prediction. A state's shares are as the DFT code divides it among the atoms, and another division would give other shares.", "zero_of_the_shifts": "The blank only adds HfO₂ to HfO₂, which should shift nothing, yet its vacuum step lies 0.26 ± 0.05 V from that of the stack with no layer, for an unknown cause. So the zero of these shifts is unsure by about that much, and those from the blank were mostly more negative than the measured ones.", "threshold_shift_of_all_cells_V": {"mean": -0.366, "standard_error": 0.068, "cells": 126, "mean_from_the_stack_with_no_layer": -0.092}, "r2SCAN": {"vacuum_step_hafnia_less_silica_eV": -1.63, "slab_gap_eV": 1.679, "highest_filled_state_shares": {"O": 0.92, "Si": 0.03, "Hf": 0.0, "Mg": 0.02, "U": 0.03}, "lowest_empty_state_shares": {"O": 0.1, "Si": 0.0, "Hf": 0.0, "Mg": 0.0, "U": 0.9}, "threshold_shift_V": -0.266, "largest_force_left_eV_per_angstrom": 0.109, "dopants": {"Mg": {"effective_coordination_number": 3.92, "oxygen_bond_angstrom": 1.977, "share_of_its_oxygens_on_Si": 0.92, "share_of_its_oxygens_on_Hf": 0.15}, "U": {"effective_coordination_number": 4.5, "oxygen_bond_angstrom": 2.032, "share_of_its_oxygens_on_Si": 0.43, "share_of_its_oxygens_on_Hf": 0.52}}, "Si_O_Si_bridges": 37, "oxygens_on_one_Si": 22, "O_O_bonds": 0}, "structure_from_the_learned_potentials": {"cell_angstrom": [10.5, 10.5, 29.0], "elements": "O O O O Si Si O Si Si Si Si O O Si O O O O Si O O O Si O O O Si Si O Si Si Si Si O O O O Si O O O Si O Si O O O O Si O O O O O O Si Si O Si O O O O O Si O O O O Si O O Hf O O O O O O O O O O O O O O Hf O Hf O Hf O O Hf O O O O O Hf Hf O Hf O O O O O Hf O Hf Hf Hf O Hf O Hf O Hf O O O O O O Hf Hf Hf O Hf O O O Hf Hf Hf O O O O Hf Hf O O O O Mg O O U U O O O Mg O O U O O Mg O Mg U O O O", "tags": "111001101011111101001001001001000101011101111011100000110100111010100101112111121122211222112212121121212222222112221212121211122212112121121112111111111111111111111111", "positions_angstrom": [[0.933, 5.616, 16.303], [8.184, 8.914, 13.605], [0.925, 6.991, 9.763], [1.158, 9.436, 7.196], [10.282, 9.322, 8.002], [6.994, 4.187, 11.211], [8.017, 4.281, 18.383], [3.871, 9.848, 6.51], [2.04, 5.598, 12.772], [7.702, 5.45, 6.462], [3.862, 0.178, 9.412], [4.454, 7.124, 10.736], [9.591, 3.906, 15.167], [6.813, 8.016, 13.467], [4.918, 9.798, 10.268], [3.252, 8.797, 12.133], [6.388, 6.367, 6.263], [0.39, 1.236, 11.128], [8.786, 3.986, 8.855], [4.925, 8.612, 6.34], [10.242, 4.558, 9.355], [4.45, 1.598, 8.832], [5.206, 7.167, 7.023], [2.701, 4.254, 18.302], [5.641, 7.363, 8.588], [8.546, 9.056, 5.422], [8.171, 0.122, 13.261], [4.771, 2.083, 7.319], [7.656, 3.997, 5.727], [1.112, 5.43, 9.719], [1.164, 9.407, 5.584], [3.706, 4.853, 7.919], [9.131, 0.048, 5.825], [4.713, 4.949, 9.23], [3.899, 6.18, 6.983], [7.905, 3.47, 10.085], [9.299, 10.493, 7.455], [4.27, 0.144, 15.923], [4.424, 1.781, 15.945], [5.599, 3.448, 11.52], [9.624, 7.906, 7.542], [10.089, 10.319, 11.079], [1.362, 7.052, 12.833], [5.058, 3.28, 16.027], [0.653, 8.904, 14.816], [0.422, 7.996, 5.176], [2.556, 0.276, 10.343], [7.764, 3.931, 12.624], [5.478, 6.302, 9.799], [3.931, 3.467, 7.087], [6.352, 2.299, 7.186], [4.395, 0.877, 6.275], [0.125, 0.099, 5.119], [2.744, 9.601, 5.326], [0.928, 1.764, 15.807], [1.969, 1.259, 11.556], [9.46, 7.758, 5.906], [0.21, 9.175, 12.039], [7.792, 2.586, 6.533], [8.871, 6.288, 5.686], [6.995, 5.663, 15.986], [6.72, 5.722, 10.654], [6.724, 0.716, 13.415], [8.246, 1.367, 5.543], [4.654, 8.63, 11.37], [8.867, 2.793, 7.744], [2.832, 2.547, 11.601], [2.251, 5.004, 8.617], [7.91, 5.144, 8.067], [0.203, 5.114, 14.969], [3.472, 9.816, 8.098], [10.284, 9.634, 9.588], [1.651, 2.451, 18.556], [0.576, 0.637, 18.117], [1.464, 9.476, 23.878], [4.152, 10.203, 14.321], [5.606, 5.829, 19.556], [5.161, 6.73, 17.19], [8.499, 5.995, 20.263], [6.707, 5.978, 23.881], [5.997, 8.646, 19.157], [3.093, 2.547, 20.238], [1.779, 7.726, 22.062], [9.522, 9.481, 23.829], [9.518, 5.985, 23.836], [1.965, 0.544, 13.047], [8.524, 0.885, 18.328], [5.559, 0.728, 23.45], [4.309, 4.236, 21.868], [8.151, 5.982, 22.359], [3.054, 0.898, 18.394], [4.359, 7.558, 19.718], [4.309, 0.728, 21.863], [7.035, 4.23, 22.066], [7.114, 2.413, 18.587], [7.034, 0.73, 22.065], [3.004, 7.721, 18.254], [4.265, 5.988, 23.826], [0.372, 5.774, 19.465], [0.443, 2.439, 20.136], [5.563, 4.23, 23.453], [4.42, 0.942, 19.81], [7.033, 7.73, 22.068], [4.277, 4.259, 19.676], [1.782, 0.728, 22.061], [9.561, 0.73, 21.875], [9.521, 2.48, 23.83], [6.708, 9.48, 23.881], [1.78, 4.232, 22.056], [2.897, 9.478, 22.345], [4.266, 9.481, 23.818], [9.851, 0.613, 19.81], [1.907, 9.529, 18.439], [0.316, 0.728, 23.456], [9.56, 4.232, 21.876], [5.559, 7.729, 23.454], [5.572, 3.571, 17.562], [0.317, 4.229, 23.457], [3.158, 7.402, 15.096], [0.314, 7.727, 23.46], [8.243, 7.472, 18.115], [1.463, 5.975, 23.88], [3.963, 4.5, 15.797], [1.464, 2.482, 23.873], [3.646, 5.456, 13.016], [0.588, 9.464, 20.044], [7.915, 4.913, 14.381], [2.9, 5.98, 22.348], [8.149, 9.48, 22.357], [4.266, 2.481, 23.817], [9.592, 4.173, 19.713], [6.708, 2.48, 23.877], [7.849, 2.258, 16.44], [5.596, 2.715, 19.979], [8.151, 2.48, 22.356], [9.687, 7.686, 19.666], [2.898, 2.481, 22.343], [6.02, 0.675, 18.678], [8.354, 2.491, 20.252], [9.562, 7.727, 21.875], [3.132, 5.971, 20.234], [1.674, 6.154, 18.031], [6.968, 5.94, 18.001], [4.308, 7.728, 21.866], [6.08, 3.559, 14.764], [1.245, 4.649, 13.83], [3.406, 9.488, 20.11], [3.791, 4.112, 11.386], [8.504, 9.409, 20.081], [6.02, 8.58, 12.199], [2.331, 9.368, 14.164], [7.187, 9.476, 17.84], [5.501, 9.888, 16.596], [1.848, 5.021, 11.194], [2.806, 9.994, 16.362], [1.573, 8.112, 11.144], [7.131, 6.446, 13.34], [0.532, 7.933, 18.075], [4.764, 6.306, 15.232], [10.4, 3.292, 17.861], [9.239, 0.816, 14.283], [10.073, 7.909, 13.469], [5.796, 8.015, 14.742], [6.156, 2.455, 13.126], [9.66, 1.822, 16.161], [9.6, 6.188, 14.37], [8.614, 0.136, 11.668], [8.308, 9.732, 16.444]]}, "structure_after_r2SCAN": {"cell_angstrom": [10.5, 10.5, 29.0], "elements": "O O O O Si Si O Si Si Si Si O O Si O O O O Si O O O Si O O O Si Si O Si Si Si Si O O O O Si O O O Si O Si O O O O Si O O O O O O Si Si O Si O O O O O Si O O O O Si O O Hf O O O O O O O O O O O O O O Hf O Hf O Hf O O Hf O O O O O Hf Hf O Hf O O O O O Hf O Hf Hf Hf O Hf O Hf O Hf O O O O O O Hf Hf Hf O Hf O O O Hf Hf Hf O O O O Hf Hf O O O O Mg O O U U O O O Mg O O U O O Mg O Mg U O O O", "tags": "111001101011111101001001001001000101011101111011100000110100111010100101112111121122211222112212121121212222222112221212121211122212112121121112111111111111111111111111", "positions_angstrom": [[0.612, 5.619, 16.178], [7.991, 8.906, 13.494], [0.818, 6.97, 9.638], [1.158, 9.436, 7.196], [10.282, 9.322, 8.002], [6.909, 4.18, 11.172], [7.524, 4.248, 18.256], [3.871, 9.848, 6.51], [1.867, 5.597, 12.715], [7.702, 5.45, 6.462], [3.824, 0.201, 9.405], [4.416, 7.103, 10.726], [9.336, 3.893, 15.035], [6.576, 8.073, 13.6], [4.835, 9.795, 10.3], [2.991, 8.764, 11.949], [6.388, 6.367, 6.263], [0.306, 1.281, 11.094], [8.786, 3.986, 8.855], [4.925, 8.612, 6.34], [10.243, 4.508, 9.325], [4.45, 1.598, 8.832], [5.206, 7.167, 7.023], [2.268, 4.205, 18.075], [5.641, 7.363, 8.588], [8.546, 9.056, 5.422], [8.011, 0.12, 13.14], [4.771, 2.083, 7.319], [7.656, 3.997, 5.727], [1.067, 5.422, 9.653], [1.164, 9.407, 5.584], [3.706, 4.853, 7.919], [9.131, 0.048, 5.825], [4.717, 4.958, 9.214], [3.899, 6.18, 6.983], [7.904, 3.495, 10.101], [9.299, 10.493, 7.455], [3.854, 0.226, 15.724], [3.884, 1.853, 15.51], [5.491, 3.453, 11.391], [9.624, 7.906, 7.542], [10.011, 10.365, 11.052], [1.144, 7.045, 12.761], [4.606, 3.279, 15.793], [0.409, 8.835, 14.73], [0.422, 7.996, 5.176], [2.513, 0.407, 10.307], [7.588, 3.957, 12.633], [5.461, 6.311, 9.794], [3.931, 3.467, 7.087], [6.352, 2.299, 7.186], [4.395, 0.877, 6.275], [0.125, 0.099, 5.119], [2.744, 9.601, 5.326], [0.716, 2.001, 15.934], [1.886, 1.309, 11.554], [9.46, 7.758, 5.906], [0.078, 9.211, 12.052], [7.792, 2.586, 6.533], [8.871, 6.288, 5.686], [6.624, 5.585, 16.049], [6.695, 5.742, 10.668], [6.576, 0.732, 13.293], [8.246, 1.367, 5.543], [4.476, 8.612, 11.353], [8.867, 2.793, 7.744], [2.758, 2.586, 11.732], [2.251, 5.004, 8.617], [7.91, 5.144, 8.067], [-0.071, 5.116, 14.826], [3.472, 9.816, 8.098], [10.31, 9.613, 9.604], [1.261, 2.415, 18.243], [0.152, 0.585, 17.906], [0.999, 9.453, 23.641], [3.928, 10.071, 14.204], [5.163, 5.737, 19.512], [4.783, 6.691, 17.204], [7.962, 6.048, 19.967], [6.241, 5.955, 23.644], [5.706, 8.368, 18.918], [2.645, 2.503, 20.0], [1.313, 7.703, 21.824], [9.056, 9.458, 23.592], [9.053, 5.962, 23.599], [1.796, 0.53, 13.009], [8.133, 0.876, 18.04], [5.094, 0.706, 23.213], [3.844, 4.213, 21.631], [7.686, 5.959, 22.122], [2.687, 0.89, 18.127], [3.959, 7.52, 19.463], [3.843, 0.706, 21.626], [6.569, 4.208, 21.828], [6.677, 2.37, 18.362], [6.568, 0.707, 21.828], [2.618, 7.732, 17.996], [3.799, 5.965, 23.589], [-0.1, 5.763, 19.29], [0.031, 2.43, 19.865], [5.097, 4.207, 23.216], [4.004, 0.906, 19.599], [6.567, 7.707, 21.831], [3.831, 4.194, 19.47], [1.316, 0.706, 21.824], [9.096, 0.707, 21.638], [9.055, 2.457, 23.593], [6.242, 9.457, 23.644], [1.314, 4.209, 21.818], [2.431, 9.455, 22.108], [3.8, 9.458, 23.581], [9.431, 0.622, 19.59], [1.505, 9.505, 18.225], [-0.149, 0.705, 23.219], [9.095, 4.209, 21.639], [5.093, 7.706, 23.217], [5.081, 3.305, 17.348], [-0.148, 4.206, 23.22], [3.056, 7.418, 14.969], [-0.151, 7.704, 23.222], [7.97, 7.553, 17.846], [0.998, 5.952, 23.642], [3.64, 4.606, 15.685], [0.998, 2.459, 23.635], [3.46, 5.474, 12.968], [0.182, 9.462, 19.844], [7.6, 4.854, 14.406], [2.434, 5.957, 22.111], [7.684, 9.457, 22.12], [3.801, 2.458, 23.58], [9.168, 4.123, 19.492], [6.242, 2.457, 23.64], [7.527, 2.31, 16.185], [5.16, 2.68, 19.762], [7.686, 2.457, 22.119], [9.315, 7.71, 19.446], [2.433, 2.458, 22.106], [5.797, 0.51, 18.858], [7.936, 2.425, 20.021], [9.096, 7.704, 21.638], [2.641, 5.964, 19.94], [1.313, 6.138, 17.932], [6.646, 6.049, 18.128], [3.843, 7.705, 21.628], [5.699, 3.6, 14.598], [1.005, 4.654, 13.726], [3.002, 9.461, 19.864], [3.682, 4.168, 11.354], [8.094, 9.419, 19.838], [5.67, 8.604, 12.406], [2.075, 9.253, 13.99], [6.824, 9.498, 17.653], [5.062, 10.206, 16.615], [1.735, 5.028, 11.14], [2.395, 10.031, 16.105], [1.322, 8.114, 11.018], [6.705, 6.451, 13.5], [0.168, 7.913, 17.902], [4.649, 6.339, 15.214], [9.89, 3.278, 17.686], [9.099, 0.81, 14.15], [9.819, 7.873, 13.378], [5.758, 8.134, 15.01], [5.847, 2.416, 13.014], [9.364, 1.85, 16.031], [9.292, 6.162, 14.242], [8.497, 0.136, 11.561], [7.827, 9.743, 16.167]]}, "run_times": ["melt and quench of 2 cells with the learned potential PET-MAD, 64 runs (168 atoms): 2,465 to 4,937 s each on 4 vCPUs (AMD EPYC, Intel Xeon).", "r²SCAN relaxation, 128 runs (168 atoms): 427 to 2,432 s each on 16 vCPUs (AMD EPYC, Intel Xeon).", "HSE06 single point, 4 runs (168 atoms): 837 to 1,033 s each on 16 vCPUs (AMD EPYC)."]}